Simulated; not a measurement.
{"formula": "Ba2MgPtO6", "space_group": "Fm-3m", "property": "magnetocrystalline anisotropy and orbital moments", "method": {"name": "r²SCAN with spin–orbit coupling, by second variation with a local stand-in for r²SCAN's exchange–correlation kernel in the spins' response", "program": "dft", "known_error": "On 20 ferromagnetic metals in our tests, given their measured structures and orders, it had the measured easy direction for 15 and the anisotropy constant within a factor of two for 10, but another order can reverse its sign."}, "notes": ["These values belong to the calculated collinear order, which may well not be the real one, and another order would have others.", "The finest k-mesh has 343 points, with 82 empty bands and a smearing of 0.1 eV.", "By its cubic symmetry the crystal has no anisotropy of second order.", "The remaining notes are on the crystal's structure and ground state.", "Without a U, r²SCAN can turn an insulating oxide or halide with moments into a metal.", "The magnetic orders were compared without spin–orbit coupling, which is strong on Pt, and can change which is lowest.", "r²SCAN can give a metal moments that are too large, or that the real one lacks, and can choose the wrong order."], "caution": "The crystal's structure or ground state is in some doubt; see the notes after the results.", "values": {"anisotropy_constant_MJ_per_m3": null}, "structure": {"cell": {"a": 8.09}, "sites": [["Ba", "8c", 0.25, 0.25, 0.25], ["Mg", "4a", 0, 0, 0], ["Pt", "4b", 0.5, 0.5, 0.5], ["O", "24e", 0.2579, 0, 0]], "relaxed_in": "r²SCAN", "starting_structure": "a calculated one from the Alexandria database"}, "ground_state": {"method": "r²SCAN", "program": "dft", "energy_above_hull_meV_per_atom": 0, "magnetic_order": "ferromagnetic"}, "notes_on_the_results": {"notes": ["None of the figures below is given as a value, since it is an oxide or a halide that comes out as a metal, which is often false and then spoils the anisotropy.", "Spin–orbit coupling is added to the collinear state by second variation. In r²SCAN the spin moments within atomic spheres are Pt 0.57, O 0.19 μB. The net spin moment gives μ₀M = 0.18 T.", "Orbital moments within atomic spheres, in second variation, with the spins along a, and positive where parallel to the atom's spin: Ba −0.004; Pt 0.152; O 0.024 μB.", "The remaining notes are on the crystal's structure and ground state.", "By the formula's charges, its Pt has four 5d electrons, and in an octahedron spin–orbit coupling usually leaves such an ion with no moment (J = 0). So the real crystal may well have no moments on Pt, and no order of them. In our tests K₂OsBr₆ and Ba₂YIrO₆ kept their moments even with the coupling, though both are really non-magnetic (Warzanowski et al., doi:10.1103/PhysRevB.108.125120, 2023; and Hammerath et al., arXiv:1707.06027, 2017)."]}, "run_times": {"this_property": ["r²SCAN single point with force-theorem magnetic anisotropy (10 atoms, 7×7×7 k-mesh, spin-polarised): 32 s on 4 vCPUs (Intel Xeon)."]}}